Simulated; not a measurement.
{"formula": "BaLaPt2Sb2", "space_group": "P-3m1", "property": "optical response and colour of a metal", "method": {"name": "r²SCAN+rVV10", "program": "dft", "known_error": "In our tests on 21 metals, its reflectance near 633 nm missed the measured one by 4 percentage points in the median, but by 19 to 28 in copper, TiN and AuAl₂, and in an earlier test by 38 in VN."}, "notes": ["The spectrum is that of independent particles, without local fields or spin–orbit coupling. The free electrons' damping isn't calculated, but taken as 0.1 eV. The transitions between bands are smeared by 0.1 eV, and their lifetimes, which would smooth peaks and dips, are left out.", "A reflectance is a flat surface's at normal incidence, and the colour is that of its mirror reflection in daylight. They and ε are means over polarisations. The film is free-standing and has that mean ε, and the sunlight is AM1.5G. The sphere is far smaller than the wavelength, and a value for a range is a mean over photon energy. The dip is the lowest clear local minimum from 390 to 750 nm, and its place is only rough.", "r²SCAN+rVV10 misplaces the f levels of La, so the transitions from or to them are unreliable.", "The lowest plasmon is taken as the first energy at which ε₁ rises through zero with an ε₂ under 2, or under 5 if that zero is sharp. The strongest peak of energy loss can lie far higher. Over 8 eV ε₁ often grazes zero, so the plasmon can be many eV wide, and another zero could have counted. Its energy hasn't been tested against measurement."], "values": {"unscreened_plasma_energy_of_free_electrons_eV": 3.34, "least_unscreened_plasma_energy_over_polarisations_eV": 0.48, "polarisation_of_plasmon_and_onset": "across c", "lowest_plasmon_eV": 11.76, "interband_onset_eV": null, "reflectance_percent": {"450 nm": 29, "550 nm": 35, "633 nm": 42, "650 nm": 42}, "permittivity_at_633_nm": {"ε1": 1.4, "ε2": 9.1}, "dip_in_reflectance": {"wavelength_nm": 470, "reflectance_percent": 28}, "interband_ε2": {"0.5 eV": 17, "0.75 eV": 19, "1 eV": 16, "1.25 eV": 22, "1.5 eV": 18, "2 eV": 9.0, "3 eV": 8.4, "5 eV": 7.8}, "colour_CIELAB": {"L*": 66, "a*": 5, "b*": 9, "C*": 10}, "sunlight_absorbed_by_an_opaque_piece_percent": 54, "daylight_through_a_10_nm_film_percent": 49, "width_of_hyperbolic_range_eV": 0.23, "absorption_of_a_small_sphere_in_water_um2_per_um3": {"400 to 700 nm": 19, "700 to 1350 nm": 6.9}, "mean_interband_ε2_from_800_to_2500_nm": 18}, "structure": {"cell": {"a": 4.551, "c": 9.153}, "sites": [["Ba", "1a", 0, 0, 0], ["La", "1b", 0, 0, 0.5], ["Pt", "2d", "1/3", "2/3", 0.2864], ["Sb", "2d", "1/3", "2/3", 0.7419]], "relaxed_in": "r²SCAN+rVV10", "starting_structure": "a guess, made by putting other elements into another crystal's structure, and relaxing or resizing it with learned potentials"}, "ground_state": {"method": "r²SCAN+rVV10", "program": "dft", "energy_above_hull_meV_per_atom": 0, "magnetic_order": "none"}, "notes_on_the_results": {"notes": ["The free electrons' plasma energy is 3.34 eV (4.1 across c and 0.5 along c). The plasmon is given for light polarised across c, where the crystal conducts best. That polarisation's ε₁ first rises through zero at 2.26 eV, but with an ε₂ of 7.8 that is too damped to count as a plasmon. The lowest zero that is sharp, or has little loss, is the plasmon at 11.76 eV.", "Up to 8 eV, the mean ε₂ of the transitions between bands has local peaks of 23 at 1.3 eV and 10 at 3.2 eV. For light polarised across c, the ε₂ of the transitions between bands is already over 1 at 0.3 eV, the lowest energy that is looked at, so no onset is given. A clear window, in which it stays under 1 just above the plasmon, is looked for only where the plasmon lies under 5 eV.", "At 633 nm, by axis, ε is −1.7 + 9.2i across c and 7.7 + 8.9i along c. Depending on the polarisation, it reflects 45% across c and 34% along c, a contrast of 11 points.", "Between 0.5 and 5 eV, a small sphere of it in water absorbs with its most prominent peak at 2.40 eV, where its cross-section for each volume is 22 μm² per μm³ and ε is 0.64 + 6.8i for the polarisation that absorbs most. By 5 eV that cross-section has risen further, to 43. The sphere's plasmon needs ε₁ near −3.5 and a small ε₂.", "From 0.3 eV, the lowest energy that is looked at, to 0.53 eV the crystal is hyperbolic: ε₁ is negative for one polarisation and positive for another, and in both larger in size than ε₂. The loss matters least at 0.30 eV, where ε is −128 + 78i across c and 16 + 9.0i along c. Its upper end is set by the negative ε₁, and just beyond it ε is −31 + 32i across c.", "The remaining notes are on the crystal's structure and ground state.", "Spin–orbit coupling takes the ground state's density of states at the Fermi level from 0.26 to 0.35 per eV per atom."]}, "run_times": {"this_property": ["r²SCAN+rVV10 single point with independent-particle optics (6 atoms, 450 k-points, 117 bands, k·p interpolation between the k-points): 73 s on 4 vCPUs (AMD EPYC)."]}}